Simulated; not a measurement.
{"series": "Reductive elimination of H–CF3 from MH2(CF3), in the gas", "what_changes": "the central atom, M", "about": "These values are gathered from the members' own records, and the series may have further members that aren't given here. A pair of members is compared in the methods that have both. The methods disagree on it if two put it in opposite orders, each by more than any stated margin, and it's otherwise too close to tell if one is within that margin. Signs are counted likewise. A percentage is null where the mean size is within the margin. Agreement between methods doesn't show that they're right.", "quantities": [{"quantity": "the reaction's enthalpy at 298 K, in kJ/mol", "methods_and_checks": ["Single points, in Gaussian bases, on PBE0-D3(BJ) structures, with shared vibrational and spin–orbit terms. CCSD(T) is in a triple-zeta basis, with MP2's correction to quadruple zeta. A member may never have been made. The check that follows covers only the members that are marked as within it. On 16 measured enthalpies of reductive elimination (of H2, CH4, SiH4 or a halogen, mostly from groups 13 and 14), ωB97M-V is off by a mean of 11 kJ/mol (3.7%), and passes the marks that were set beforehand."], "members": [{"member": "BH2(CF3)", "note": "The DFT code warned of BH in r²SCAN-D4 (unstable start), so that method's value is less sure. Its own record has more doubts.", "ωB97M-V": 335.7, "PBE0-D3(BJ)": 352.0, "r²SCAN-D4": 355.4, "ωB97M(2)": 338.2, "CCSD(T)": 313.9}, {"member": "AlH2(CF3)", "ωB97M-V": 90.5, "PBE0-D3(BJ)": 93.2, "r²SCAN-D4": 112.1, "ωB97M(2)": 89.3, "CCSD(T)": 84.8}, {"member": "GaH2(CF3)", "ωB97M-V": 30.9, "PBE0-D3(BJ)": 34.2, "r²SCAN-D4": 49.4, "ωB97M(2)": 34.1, "CCSD(T)": 23.5}, {"member": "InH2(CF3)", "ωB97M-V": -24.7, "PBE0-D3(BJ)": -31.6, "r²SCAN-D4": -21.2, "ωB97M(2)": -32.8, "CCSD(T)": -46.6}, {"member": "PH2(CF3)", "note": "The DFT code warned of the saddle in ωB97M-V (changed spin), so that method's value is less sure. Its own record has more doubts.", "ωB97M-V": 191.9, "PBE0-D3(BJ)": 178.7, "r²SCAN-D4": 178.6, "ωB97M(2)": 182.9, "CCSD(T)": 170.9}, {"member": "AsH2(CF3)", "ωB97M-V": 112.4, "PBE0-D3(BJ)": 113.6, "r²SCAN-D4": 117.4, "ωB97M(2)": 116.5, "CCSD(T)": 106.1}, {"member": "BiH2(CF3)", "note": "BiH has a degenerate ground state, whose spin–orbit lowering (about 30 kJ/mol to first order) is treated only roughly, and may be missed in part or wholly. Every method shares that error.", "ωB97M-V": -33.7, "PBE0-D3(BJ)": -31.4, "r²SCAN-D4": -30.6, "ωB97M(2)": -35.3, "CCSD(T)": -39.4}], "agreement": {"margin": 4.0, "all methods": {"on_each_member's_sign": {"agree": 7, "disagree": 0}, "on_each_pair's_order": {"agree": 20, "disagree": 1}}, "PBE0-D3(BJ) against ωB97M-V": {"on_each_member's_sign": {"agree": 7, "disagree": 0}, "on_each_pair's_order": {"agree": 20, "disagree": 0, "too_close_to_tell": 1}, "mean_difference": 0.814, "mean_absolute_difference_as_percent_of_the_mean_size": 5.6, "mean_absolute_difference_in_changes_between_members_as_percent_of_their_mean_size": 6.8}, "r²SCAN-D4 against ωB97M-V": {"on_each_member's_sign": {"agree": 7, "disagree": 0}, "on_each_pair's_order": {"agree": 21, "disagree": 0}, "mean_difference": 8.3, "mean_absolute_difference_as_percent_of_the_mean_size": 10.3, "mean_absolute_difference_in_changes_between_members_as_percent_of_their_mean_size": 9.4}, "ωB97M(2) against ωB97M-V": {"on_each_member's_sign": {"agree": 7, "disagree": 0}, "on_each_pair's_order": {"agree": 20, "disagree": 0, "too_close_to_tell": 1}, "mean_difference": -1.44, "mean_absolute_difference_as_percent_of_the_mean_size": 3.6, "mean_absolute_difference_in_changes_between_members_as_percent_of_their_mean_size": 4.1}, "CCSD(T) against ωB97M-V": {"on_each_member's_sign": {"agree": 7, "disagree": 0}, "on_each_pair's_order": {"agree": 20, "disagree": 1}, "mean_difference": -12.8, "mean_absolute_difference_as_percent_of_the_mean_size": 11.0, "mean_absolute_difference_in_changes_between_members_as_percent_of_their_mean_size": 5.9}}}, {"quantity": "the saddle point's enthalpy over the separate reactants at 298 K, in kJ/mol", "methods_and_checks": ["Single points, in Gaussian bases, on PBE0-D3(BJ) structures, with shared vibrational and spin–orbit terms. CCSD(T) is in a triple-zeta basis, with MP2's correction to quadruple zeta. A member may never have been made. The check that follows covers only the members that are marked as within it. A check on 9 measured activation energies (of β-hydride elimination from alkyls of B, Al and Ga, and of the decay of SiH4, Si2H6 and GeH4) missed its marks, as only 5 gave a saddle in PBE0. With ωB97M-V added for such saddles, 9 of the same cases give one, and ωB97M-V is off by a mean of 10 kJ/mol (6.3%), and most on Si2H6, whose saddle lies under its products. Its changes between like molecules are 83% off, and too few are clear for a verdict."], "members": [{"member": "BH2(CF3)", "note": "The DFT code warned of BH in r²SCAN-D4 (unstable start), so that method's value is less sure. Its own record has more doubts.", "ωB97M-V": 405.6, "PBE0-D3(BJ)": 396.0, "r²SCAN-D4": 381.7, "ωB97M(2)": 412.0, "CCSD(T)": 392.1}, {"member": "GaH2(CF3)", "ωB97M-V": 255.8, "PBE0-D3(BJ)": 237.1, "r²SCAN-D4": 223.1, "ωB97M(2)": 261.3, "CCSD(T)": 240.1}, {"member": "InH2(CF3)", "ωB97M-V": 233.1, "PBE0-D3(BJ)": 208.8, "r²SCAN-D4": 193.0, "ωB97M(2)": 231.6, "CCSD(T)": 209.2}, {"member": "PH2(CF3)", "note": "PBE0-D3(BJ) gave no saddle here that could be followed down to both sides, so for this barrier the structures and vibrations of the saddle and the reactants are ωB97M-V's. The saddle is a singlet, and leads to products of that spin or to their complex. Reaching the triplet product needs a change of spin, and a saddle in that spin may lie lower. The DFT code warned of the saddle in ωB97M-V (changed spin), so that method's value is less sure. The DFT code warned of the saddle in ωB97M(2) (changed spin), so that method's value is less sure. The DFT code warned of the saddle in r²SCAN-D4 (changed spin), so that method's value is less sure.", "ωB97M-V": 304.7, "PBE0-D3(BJ)": 298.3, "r²SCAN-D4": 292.7, "ωB97M(2)": 307.6, "CCSD(T)": 303.6}, {"member": "AsH2(CF3)", "note": "The saddle is a singlet, and leads to products of that spin or to their complex. Reaching the triplet product needs a change of spin, and a saddle in that spin may lie lower.", "ωB97M-V": 248.4, "PBE0-D3(BJ)": 247.1, "r²SCAN-D4": 246.6, "ωB97M(2)": 252.4, "CCSD(T)": 249.9}, {"member": "BiH2(CF3)", "note": "The saddle is a singlet, and leads to products of that spin or to their complex. Reaching the triplet product needs a change of spin, and a saddle in that spin may lie lower. BiH has a degenerate ground state, whose spin–orbit lowering (about 30 kJ/mol to first order) is treated only roughly, and may be missed in part or wholly. Every method shares that error.", "ωB97M-V": 164.7, "PBE0-D3(BJ)": 159.5, "r²SCAN-D4": 156.8, "ωB97M(2)": 164.8, "CCSD(T)": 163.4}], "agreement": {"margin": 4.0, "all methods": {"on_each_member's_sign": {"agree": 6, "disagree": 0}, "on_each_pair's_order": {"agree": 14, "disagree": 1}}, "PBE0-D3(BJ) against ωB97M-V": {"on_each_member's_sign": {"agree": 6, "disagree": 0}, "on_each_pair's_order": {"agree": 14, "disagree": 1}, "mean_difference": -10.9, "mean_absolute_difference_as_percent_of_the_mean_size": 4.1, "mean_absolute_difference_in_changes_between_members_as_percent_of_their_mean_size": 11.1}, "r²SCAN-D4 against ωB97M-V": {"on_each_member's_sign": {"agree": 6, "disagree": 0}, "on_each_pair's_order": {"agree": 14, "disagree": 1}, "mean_difference": -19.7, "mean_absolute_difference_as_percent_of_the_mean_size": 7.3, "mean_absolute_difference_in_changes_between_members_as_percent_of_their_mean_size": 19.5}, "ωB97M(2) against ωB97M-V": {"on_each_member's_sign": {"agree": 6, "disagree": 0}, "on_each_pair's_order": {"agree": 15, "disagree": 0}, "mean_difference": 2.9, "mean_absolute_difference_as_percent_of_the_mean_size": 1.3, "mean_absolute_difference_in_changes_between_members_as_percent_of_their_mean_size": 4.0}, "CCSD(T) against ωB97M-V": {"on_each_member's_sign": {"agree": 6, "disagree": 0}, "on_each_pair's_order": {"agree": 14, "disagree": 1}, "mean_difference": -9.0, "mean_absolute_difference_as_percent_of_the_mean_size": 3.5, "mean_absolute_difference_in_changes_between_members_as_percent_of_their_mean_size": 12.8}}}]}